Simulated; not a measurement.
{"formula": "C8H6FNO", "space_group": "P2_1", "property": "spin–orbit splittings at the band edges", "method": {"name": "r²SCAN with spin–orbit coupling", "program": "dft", "known_error": "In our tests on 11 semiconductors with no atom heavier than tellurium, r²SCAN's split-off energies were typically 5% under the measured ones (in Carrier and Wei, arXiv:cond-mat/0403409), while its gaps are usually too narrow, and its spin splittings have had only one test against measurement (Sakano et al., arXiv:1205.3005)."}, "notes": ["The bands, and so the gap, were made self-consistent with spin–orbit coupling, with no atom moved.", "Coordinates of k are in the reciprocal axes of the conventional cell.", "The remaining notes are on the crystal's structure and ground state.", "In a crystal of molecules, the gap in r²SCAN+rVV10 was typically 35 to 45% narrower than by G₀W₀ in our tests."], "values": {"r²SCAN_gap_without_the_coupling_eV": 3.29, "r²SCAN_gap_with_the_coupling_eV": 3.29, "valence_top_at": "zone-boundary point k = (0.5, 0, −0.5)", "conduction_bottom_at": "Γ", "valence_spin_splitting_meV": 0, "valence_spin_splitting_coefficient_α_eV_Å": "under 0.05", "conduction_spin_splitting_meV": 0, "conduction_spin_splitting_coefficient_α_eV_Å": "under 0.05"}, "structure": {"cell": {"a": 4.287, "b": 7.026, "c": 10.886, "beta": 95.49}, "sites": [["C", "2a", 0.0139, 0, 0.329], ["C", "2a", 0.0714, 0.7978, 0.7844], ["C", "2a", 0.1189, 0.6791, 0.6847], ["C", "2a", 0.1115, 0.2367, 0.1251], ["C", "2a", 0.2029, 0.9394, 0.2393], ["C", "2a", 0.2409, 0.9806, 0.7672], ["C", "2a", 0.2456, 0.0573, 0.1407], ["C", "2a", 0.3989, 0.9461, 0.6499], ["H", "2a", 0.0258, 0.4102, 0.593], ["H", "2a", 0.0819, 0.1019, 0.752], ["H", "2a", 0.1533, 0.3229, 0.0457], ["H", "2a", 0.3224, 0.8037, 0.2484], ["H", "2a", 0.3898, 0.7074, 0.5313], ["H", "2a", 0.4137, 1.0179, 0.8434], ["O", "2a", 0.4262, 0.5563, 0.3985], ["N", "2a", 0.3127, 0.7708, 0.6073], ["F", "2a", 0.433, 0.9946, 0.0554]], "relaxed_in": "r²SCAN+rVV10", "starting_structure": "a measured one from the Crystallography Open Database"}, "ground_state": {"method": "r²SCAN+rVV10", "program": "dft", "energy_above_hull_meV_per_atom": 248, "magnetic_order": "none"}, "notes_on_the_results": {"notes": ["Without the coupling, neither edge is a threefold level that lies clear of the other bands, so no split-off energy is given.", "Spins at the valence edge: the band's two branches lie within 1 meV of each other. Near the zone-boundary point k = (0.5, 0, −0.5) they have no splitting that is linear in k, or one with a coefficient under 0.05 eV Å.", "Spins at the conduction edge: the band's two branches lie within 1 meV of each other. Near Γ they have no splitting that is linear in k, or one with a coefficient under 0.05 eV Å.", "The remaining notes are on the crystal's structure and ground state.", "Its volume ends 6% smaller than in the measured structure from which it began. The calculation leaves out thermal and zero-point expansion."]}, "run_times": {"this_property": ["r²SCAN single point (34 atoms, 36 k-points): 13 s on 4 vCPUs (AMD EPYC).", "r²SCAN single point (34 atoms, 126 k-points): 14 s on 16 vCPUs (AMD EPYC).", "r²SCAN single point with band energies, 2 runs (34 atoms, 36 k-points): 8 s (bands at 27 k-points) and 13 s (bands at 72 k-points) on 16 vCPUs (AMD EPYC).", "r²SCAN+SOC single point with band energies (34 atoms, 36 k-points, with a search for the band edges over many further k-points): 70 s on 16 vCPUs (Intel Xeon).", "Together these used 29 vCPU-minutes."]}}